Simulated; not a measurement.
{"reaction": "Se(OMe)2 + H2O → Se(OH)(OMe) + MeOH", "what": "Exchange of OMe in dimethoxoselenium with H2O, in the gas", "ligands": {"OMe": "methoxo", "OH": "hydroxo"}, "about": "Each species is calculated as one uncharged molecule in vacuum, in its lowest form found, whatever its form in a real solid, liquid or vapour. Molecules are chosen to fill series, and some have never been made.", "series": ["Exchange of OMe in M(OMe)2 with H2O, in the gas", "Exchange of X in SeX2 with H2O, in the gas"], "method": {"program": "The DFT code, in Gaussian basis sets, with all electrons and scalar relativity (X2C).", "structures": "Shapes, conformers and spins were searched with the learned potential OrbMol-v2. The lowest few of each spin were then relaxed in PBE0-D3(BJ), which also gave the harmonic vibrations. That used x2c-TZVPPall on C and H, and the energies' basis on other atoms.", "energies": "Single points on those structures, each with a search for lower electronic states, in x2c-TZVPPall (quadruple zeta from K on) with added diffuse functions, and with no counterpoise correction. Open shells are unrestricted, and so is a singlet where that lowers it. Each species has the spin that is lowest in ωB97M-V, which is the main method. ωB97M(2) is a double hybrid.", "CCSD(T)": "On restricted Hartree–Fock orbitals, in x2c-TZVPPall, plus MP2's change on going to x2c-QZVPPall with added diffuse functions. Hf to Hg instead have cc-pwCVTZ-PP and cc-pwCVQZ-PP, with core potentials. The valence is correlated, with any shells just under it, and the rest is frozen. It isn't extrapolated to a complete basis.", "thermal_terms": "An ideal gas at 1 bar, of rigid rotors with PBE0-D3(BJ)'s unscaled harmonic vibrations. The entropy of modes under about 100 cm⁻¹ is damped by Grimme's formula. Only one conformer counts, so entropies and free energies of floppy molecules are rough. All the methods share these terms, and the spin–orbit shift.", "charges_and_bond_orders": "Intrinsic charges and spin populations come from the DFT code's own form of intrinsic atomic orbitals, and bond orders are Wiberg–Mayer indices in similar orbitals.", "spin_orbit_coupling": "Only degenerate radicals' first-order lowering is counted, from their PBE0 orbitals, or for a free atom from the DFT code's built-in PBE atom."}, "check_against_measurements": "This reaction counts as unchecked, as the check had too few cases like it. On 30 measured exchange enthalpies (nearly all the mean, per ligand, of replacing all of a centre's halides, methyls or hydrides with HF or water), ωB97M-V is off by a mean of 5 kJ/mol (11%), and passes the marks that were set beforehand.", "check_of_the_search": "Of 139 random reactions that were searched again, with 2.5 times the effort and other random starts, 0 of 263 species and 2 of 32 saddles came out over 4 kJ/mol lower. The largest fall in a barrier was 41 kJ/mol (13%). The reaction enthalpies moved by a mean of 0.1 kJ/mol (0.04%). That leaves out 1 whose repeat hadn't ended.", "products_less_reactants": {"enthalpy_at_298_K_kJ_per_mol": {"ωB97M-V": 13.3, "PBE0-D3(BJ)": 12.5, "r²SCAN-D4": 14.1, "ωB97M(2)": 15.8, "CCSD(T)": 17.1}, "agreement": "The 5 values agree on its sign. They span 5 kJ/mol, or 34% of ωB97M-V's.", "its_parts_kJ_per_mol": {"ωB97M-V electronic energy": 10.7, "spin–orbit shift": 0.0, "PBE0-D3(BJ) zero-point energy": 5.5, "heating to 298 K": -2.9}, "PBE0-D3(BJ)_entropy_at_298_K_J_per_mol_K": 21, "ωB97M-V_Gibbs_energy_at_1_bar_kJ_per_mol": {"298 K": 7, "500 K": 2, "700 K": -2}, "D3(BJ)_dispersion's_part_of_PBE0's_value_kJ_per_mol": 3.1}, "barrier": {"path": "One step, in the reactant's spin, in which one molecule of the co-reactant binds to the centre, and passes a hydrogen to the leaving ligand's donor atom. No other mechanism was searched, and one may be faster. Any complex of the two reactants isn't calculated here. Where a Lewis acid meets a base such as NH3 or H2O, the barrier from their complex can be higher by 100 kJ/mol or more.", "search": "It's the lowest found in 24 tries with the learned potential OrbMol-v2, refined in PBE0-D3(BJ). It was followed downhill to both sides in PBE0-D3(BJ) too.", "check_against_measurements": "This kind of step is unchecked, as the check had no such case. A check on 9 measured activation energies (of β-hydride elimination from alkyls of B, Al and Ga, and of the decay of SiH4, Si2H6 and GeH4) missed its marks, as only 5 gave a saddle in PBE0. With ωB97M-V added for such saddles, 9 of the same cases give one, and ωB97M-V is off by a mean of 10 kJ/mol (6.3%), and most on Si2H6, whose saddle lies under its products. Its changes between like molecules are 83% off, and too few are clear for a verdict.", "from_the_separate_reactants_to_the_saddle_without_tunnelling": {"enthalpy_at_298_K_kJ_per_mol": {"ωB97M-V": 114.5, "PBE0-D3(BJ)": 105.9, "r²SCAN-D4": 92.9, "ωB97M(2)": 117.2, "CCSD(T)": 121.3}, "agreement": "The 5 values agree on its sign. They span 28 kJ/mol, or 25% of ωB97M-V's.", "its_parts_kJ_per_mol": {"ωB97M-V electronic energy": 111.8, "spin–orbit shift": 0.0, "PBE0-D3(BJ) zero-point energy": 8.6, "heating to 298 K": -5.9}, "PBE0-D3(BJ)_entropy_at_298_K_J_per_mol_K": -154, "ωB97M-V_Gibbs_energy_at_1_bar_kJ_per_mol": {"298 K": 161, "500 K": 192, "700 K": 223}, "D3(BJ)_dispersion's_part_of_PBE0's_value_kJ_per_mol": -6.7}, "saddle_in_PBE0-D3(BJ)": {"imaginary_wavenumber_cm⁻¹": 137, "breaking": [{"bond": "O–H", "length_Å": 1.608, "order": 0.16}, {"bond": "Se–O", "length_Å": 2.15, "order": 0.38}], "forming": [{"bond": "O–H", "length_Å": 1.0, "order": 0.66}, {"bond": "Se–O", "length_Å": 2.006, "order": 0.58}], "moving_hydrogen's_intrinsic_charge_e": 0.4, "centre's_intrinsic_charge_e": 0.67, "atoms_Å": "Se 0.000 0.000 0.000; C 0.731 2.076 -1.686; O 1.156 0.851 -1.142; H 0.206 2.688 -0.944; H 1.618 2.613 -2.031; H 0.064 1.920 -2.541; C -0.109 -1.377 -2.700; O -0.927 -0.580 -1.851; H -0.667 -1.607 -3.608; H 0.773 -0.787 -2.943; H 0.198 -2.294 -2.195; O -1.612 -1.141 0.352; H -1.520 -1.120 -1.254; H -2.311 -0.538 0.617"}}, "rates": {"method": "Transition-state theory for this one path, with no tunnelling or recrossing, for a free precursor molecule in 100 Pa of the co-reactant. It's capped where the step or its reverse would outrun the collisions of hard spheres 5 Å across. Where the two bind by over about 90 kJ/mol, most of the precursor can be held as their complex, and reacts more slowly than this. It's the forward rate alone, in the high-pressure limit, so a small molecule at a reactor's pressure can be far slower, and a surface far faster. The rates aren't checked against measurements, and an error of 10 kJ/mol changes one 8-fold at 300 °C. The methods share their entropies, whose error can be tenfold too, and isn't in the spread.", "200 °C": {"log10_of_the_rate_per_s": {"ωB97M-V": -10.7, "PBE0-D3(BJ)": -9.8, "r²SCAN-D4": -8.3, "ωB97M(2)": -11.0, "CCSD(T)": -11.5}, "spread_across_methods_in_powers_of_ten": 3.1, "in_ωB97M-V": {"set_by": "the saddle", "ΔH_kJ_per_mol": 114, "log10_of_the_prefactor_of_exp(−ΔH/RT)_per_s": 1.9}}, "300 °C": {"log10_of_the_rate_per_s": {"ωB97M-V": -8.4, "PBE0-D3(BJ)": -7.6, "r²SCAN-D4": -6.5, "ωB97M(2)": -8.7, "CCSD(T)": -9.0}, "spread_across_methods_in_powers_of_ten": 2.6, "in_ωB97M-V": {"set_by": "the saddle", "ΔH_kJ_per_mol": 114, "log10_of_the_prefactor_of_exp(−ΔH/RT)_per_s": 2.0}}, "400 °C": {"log10_of_the_rate_per_s": {"ωB97M-V": -6.8, "PBE0-D3(BJ)": -6.1, "r²SCAN-D4": -5.1, "ωB97M(2)": -7.0, "CCSD(T)": -7.3}, "spread_across_methods_in_powers_of_ten": 2.2, "in_ωB97M-V": {"set_by": "the saddle", "ΔH_kJ_per_mol": 115, "log10_of_the_prefactor_of_exp(−ΔH/RT)_per_s": 2.1}}}, "species": [{"species": "Se(OMe)2", "name": "dimethoxoselenium", "formula": "C2H6O2Se", "spin": "singlet", "starts_relaxed": {"by the learned potential": 32, "by DFT, until clearly higher": 1}, "in_PBE0-D3(BJ)": {"bonds_to_the_centre": [{"ligand": "OMe", "count": 2, "distances_Å": {"Se–O": 1.778}, "bond_order": 0.88, "relaxed_force_constant_N_per_m": 354, "ligand's_intrinsic_charge_e": -0.33}], "angles_degrees": {"O–Se–O": [101]}, "centre's_charge_e": {"intrinsic": 0.67, "Bader": 0.97}, "dipole_moment_D": 0.6, "highest_filled_level_eV": -6.4, "orbital_gap_eV": 5.57, "zero_point_energy_kJ_per_mol": 221.0, "entropy_at_298_K_J_per_mol_K": 355, "strongest_harmonic_infrared_bands_[cm⁻¹,km/mol]": [[618, 93], [1051, 189], [1068, 57], [3032, 101], [3110, 45]], "atoms_Å": "Se 0.000 0.000 0.000; C 0.569 2.392 -1.139; O 1.126 1.137 -0.775; H 0.135 2.899 -0.273; H 1.390 2.990 -1.537; H -0.197 2.275 -1.909; C -0.282 -1.496 -2.243; O -0.938 -0.555 -1.405; H -1.005 -1.782 -3.009; H 0.593 -1.052 -2.723; H 0.025 -2.382 -1.682"}}, {"species": "H2O", "name": "water", "formula": "H2O", "smiles": "O", "spin": "singlet"}, {"species": "Se(OH)(OMe)", "name": "hydroxo(methoxo)selenium", "formula": "CH4O2Se", "spin": "singlet", "starts_relaxed": {"by the learned potential": 32, "by DFT, until clearly higher": 4}, "in_PBE0-D3(BJ)": {"bonds_to_the_centre": [{"ligand": "OH", "count": 1, "distances_Å": {"Se–O": 1.787}, "bond_order": 0.89, "relaxed_force_constant_N_per_m": 360, "ligand's_intrinsic_charge_e": -0.34}, {"ligand": "OMe", "count": 1, "distances_Å": {"Se–O": 1.774}, "bond_order": 0.89, "relaxed_force_constant_N_per_m": 363, "ligand's_intrinsic_charge_e": -0.33}], "angles_degrees": {"O–Se–O": [101]}, "centre's_charge_e": {"intrinsic": 0.67, "Bader": 0.97}, "dipole_moment_D": 0.34, "highest_filled_level_eV": -6.49, "orbital_gap_eV": 5.54, "zero_point_energy_kJ_per_mol": 148.0, "entropy_at_298_K_J_per_mol_K": 326, "strongest_harmonic_infrared_bands_[cm⁻¹,km/mol]": [[473, 93], [634, 85], [681, 51], [1060, 118], [3850, 90]], "atoms_Å": "Se 0.000 0.000 0.000; O -0.202 1.751 -0.291; H 0.484 2.022 -0.909; C 0.815 0.349 2.560; O 1.256 0.011 1.252; H 1.684 0.255 3.212; H 0.028 -0.328 2.900; H 0.449 1.378 2.595"}}, {"species": "MeOH", "name": "methanol", "formula": "CH4O", "smiles": "CO", "spin": "singlet"}], "run_times": ["search over shapes, conformers and spins, with the learned potential OrbMol-v2, 4 runs (3 to 11 atoms): 13 to 66 s each on 4 vCPUs (AMD EPYC).", "PBE0-D3(BJ) relaxations and vibrations, in the DFT code, 4 runs (3 to 11 atoms): 7 to 204 s each on 4 vCPUs (AMD EPYC).", "single points in four functionals, with PBE0's charges and bond orders, in the DFT code, 4 runs (3 to 11 atoms): 13 to 84 s each on 4 vCPUs (AMD EPYC).", "CCSD(T) in a triple-zeta basis, and MP2 in a quadruple-zeta one, in the DFT code, 2 runs (11 to 14 atoms): 34 to 135 s each on 16 vCPUs (AMD EPYC).", "CCSD(T) in a triple-zeta basis, and MP2 in a quadruple-zeta one, in the DFT code, 2 runs (3 to 6 atoms): 3 to 5 s each on 4 vCPUs (AMD EPYC).", "CCSD(T) in a triple-zeta basis, and MP2 in a quadruple-zeta one, in the DFT code (8 atoms): 27 s on 8 vCPUs (AMD EPYC).", "search for the saddle point, with the learned potential OrbMol-v2 (14 atoms): 329 s on 4 vCPUs (AMD EPYC).", "PBE0-D3(BJ) saddle search and vibrations, in the DFT code (14 atoms): 377 s on 8 vCPUs (AMD EPYC).", "single points in four functionals, with PBE0's charges and bond orders, in the DFT code (14 atoms): 115 s on 8 vCPUs (AMD EPYC)."]}